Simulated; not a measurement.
{"formula": "Cu4CrSe4", "space_group": "I-42m", "property": "plasma frequency and Fermi velocity", "method": {"name": "r²SCAN", "program": "The DFT code and BoltzTraP2 26.3.1", "known_error": "In our tests on 28 metals, its plasma frequencies missed the measured ones by 13% in the median and were mostly too high, most of all in the magnets Fe and FeSn, at 1.7 and 2.6 times the measured."}, "notes": ["BoltzTraP2 interpolated the bands from 301 irreducible k-points. The sums over the Fermi surface are at 300 K, without spin–orbit coupling. The plasma frequency is Drude's, unscreened. All electrons are taken to have one mean free path λ, which isn't calculated. Correlations that make electrons heavier are left out.", "These are the figures of the magnetic order that is given, and can change much with that order.", "The remaining notes are on the crystal's structure and ground state.", "r²SCAN can give a metal moments that are too large, or that the real one lacks, and can choose the wrong order."], "values": {"plasma_frequency_eV": 1.64, "rms_fermi_velocity_1e5_m_per_s": 2.54, "resistivity_times_mean_free_path_1e-16_ohm_m2": 47.9, "lowest_plasma_frequency_eV": 1.53, "highest_plasma_frequency_eV": 1.69, "resistivity_times_mean_free_path_along_best_axis_1e-16_ohm_m2": 44.5, "resistivity_times_mean_free_path_along_worst_axis_1e-16_ohm_m2": 56.6, "spin_polarisation_of_current_percent": 100}, "structure": {"cell": {"a": 5.578, "c": 11.234}, "sites": [["Cu", "4c", 0, 0.5, 0], ["Cu", "4e", 0, 0, 0.2461], ["Cr", "2a", 0, 0, 0], ["Se", "8i", 0.2502, 0.2502, 0.1252]], "relaxed_in": "r²SCAN", "starting_structure": "a calculated one from the Alexandria database"}, "ground_state": {"method": "r²SCAN", "program": "dft", "energy_above_hull_meV_per_atom": 89, "magnetic_order": "ferromagnetic"}, "notes_on_the_results": {"notes": ["The plasma frequency is 1.69 eV in the ab plane and 1.53 along c, with a root mean square of 1.64.", "The resistivity times λ is 44.5 × 10⁻¹⁶ Ω m² in the ab plane and 56.6 along c, with a harmonic mean of 47.9.", "The mean plasma frequency is 1.64 eV for the majority spin and 0.04 eV for the minority spin, which add in squares. In these sums the two spins have 0.31 and 0.00 states per eV and atom. With one relaxation time, the current's spin polarisation is 100%, in favour of the majority spin."]}, "run_times": {"this_property": ["r²SCAN single point with band energies, 5 runs (9 atoms, 600 k-points, spin-polarised): from 25 s (bands at 114 k-points) to 61 s (bands at 320 k-points) on 16 vCPUs (AMD EPYC), summing to 3.5 min.", "BoltzTraP2, band interpolation and Boltzmann transport, 3 runs (9 atoms, 10 bands): from 4 s (301 irreducible k-points) to 5 s (114 irreducible k-points) on 4 vCPUs (AMD EPYC), summing to 14 s.", "Together these used 57 vCPU-minutes."]}}